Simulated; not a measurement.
{"formula": "MoNi3P2", "space_group": "Pmc2_1", "property": "relaxed structure and formation energy", "method": {"name": "r²SCAN", "program": "dft", "known_error": "On compounds other than oxides and halides in our tests, it missed measured formation enthalpies by 0.06 eV per atom and volumes by 1.6% on average. Its competing phases and elements may have used any of our builds. Put on one zero, their energies agreed within 0.13 meV per atom in nine of ten, but about one magnetic run in fifty ended in another state."}, "notes": ["A learned potential took the relaxation's first steps, and DFT finished it. No distortion of lower symmetry was looked for, except any that an order of spins or orbitals brings, so the crystal may be unstable against one.", "The hull is built from a list of measured and predicted phases of these elements, in the same method. Most of those were relaxed by a learned potential and then loosely by DFT, which in a few left the potential's cell as it was.", "In our tests the cohesive energies of 22 transition metals missed by 0.4 eV per atom on average, and a compound carries its elements' errors in proportion.", "The states at the Fermi level are averaged over about 0.1 eV.", "A label such as Ni1 counts that element's sites, in the structure's order.", "The formation energy is relative to bcc Mo, ferromagnetic fcc Ni and black P (measured enthalpies usually start from red P or else from white P, which lies higher).", "Our list of phases has no other structure of this formula, so none was compared."], "structure": {"cell": {"a": 3.547, "b": 6.774, "c": 5.779}, "sites": [["Mo", "2a", 0, 0.0743, 0], ["Ni", "2a", 0, 0.327, 0.3918], ["Ni", "2b", 0.5, 0.1965, 0.6679], ["Ni", "2b", 0.5, 0.4055, 0.0618], ["P", "2a", 0, 0.3725, 0.7789], ["P", "2b", 0.5, 0.1304, 0.2905]], "relaxed_in": "r²SCAN", "before_relaxation": {"source": "a guess, made by putting other elements into another crystal's structure, and relaxing or resizing it with learned potentials", "space_group": "Pmc2_1", "cell": {"a": 3.562, "b": 6.721, "c": 5.792}, "sites": [["Mo", "2a", 0, 0.0756, 0], ["Ni", "2a", 0, 0.3253, 0.3929], ["Ni", "2b", 0.5, 0.1966, 0.667], ["Ni", "2b", 0.5, 0.4056, 0.0611], ["P", "2a", 0, 0.3744, 0.7749], ["P", "2b", 0.5, 0.1307, 0.2909]]}}, "values": {"formation_energy_eV_per_atom": -0.56, "energy_above_hull_meV_per_atom": 0, "cohesive_energy_eV_per_atom": 4.95, "band_gap_eV": 0.0, "states_at_fermi_level_per_eV_per_atom": 0.4, "unenhanced_sommerfeld_coefficient_mJ_per_K2_per_mol_of_atoms": 0.93, "density_g_per_cm3": 7.99, "volume_Å3_per_atom": 11.57, "magnetic_order": "none", "dimensions_of_bonding": 3, "is_polar": true, "nearest_neighbours_Å": {"Ni–P": 2.14, "Mo–P": 2.39}, "neighbours": {"Mo": "5 P (1 at 2.39, 2 at 2.47 and 2 at 2.56 Å), 8 Ni at 2.73 to 2.88 Å and 2 Mo at 3.06 Å [1 more P at 3.43 Å]", "Ni1": "4 P (1 at 2.14, 1 at 2.26 and 2 at 2.29 Å), 6 Ni (2 at 2.54, 2 at 2.66 and 2 at 2.72 Å) and 2 Mo at 2.79 and 2.84 Å [NiP₄ tetrahedron, angles 100 to 118°]", "Ni2": "4 P (3 at 2.23 and 1 at 2.32 Å), 4 Ni (2 at 2.54, 1 at 2.68 and 1 at 2.76 Å) and 4 Mo (2 at 2.73 and 2 at 2.74 Å) [NiP₄ tetrahedron, angles 96 to 115°]", "Ni3": "5 P (1 at 2.29, 2 at 2.42 and 2 at 2.64 Å), 6 Ni at 2.66 to 2.76 Å and 2 Mo at 2.88 Å", "P1": "8 Ni at 2.14 to 2.64 Å and 1 Mo at 2.39 Å", "P2": "5 Ni (1 at 2.23, 3 at 2.29 and 1 at 2.32 Å) and 4 Mo (2 at 2.47 and 2 at 2.56 Å)"}, "lowest_mixture_of_other_formulas": [{"formula": "Ni2P", "space_group": "Fm-3m", "share_of_atoms": 0.5, "formation_energy_eV_per_atom": -0.524, "structure_is_from": "Alexandria"}, {"formula": "MoNiP", "space_group": "P-62m", "share_of_atoms": 0.5, "formation_energy_eV_per_atom": -0.579, "structure_is_from": "the Materials Project"}], "energy_above_that_mixture_meV_per_atom": -8}, "notes_on_the_results": {"notes": ["Through its 5 P, Mo shares edges with 4 Mo and 8 Ni, and corners with 4 Mo (Mo–P–Mo 137°) and 12 Ni. Through its 4 P, Ni1 shares edges with 2 Mo and 6 Ni, and corners with 6 Mo and 10 Ni (Ni–P–Ni 101 to 133°). Through its 4 P, Ni2 shares edges with 4 Mo and 4 Ni, and corners with 2 Mo and 14 Ni (Ni–P–Ni 105 to 146°). Through its 5 P, Ni3 shares edges with 2 Mo and 10 Ni, and corners with 4 Mo and 12 Ni (Ni–P–Ni 114 to 146°).", "The Ni₂P in the mixture lies 33 meV per atom below a measured form, which is in space group P-62m (COD 1537576).", "The relaxed crystal is itself among the listed phases, one built by analogy with a form of MoRu₃P₂.", "No lower state came from starting with parallel or opposed spins."]}, "run_times": {"relaxation_and_ground_state": ["The learned potential PET-OMat, first guess at the structure, which DFT may not use (12 atoms): 8 s on 4 vCPUs (AMD EPYC).", "r²SCAN single point, 8 runs (12 atoms): from 10 s (216 k-points, light settings) to 35 s (600 k-points) on 4 vCPUs (AMD EPYC), summing to 2.8 min.", "r²SCAN single point, 5 runs (spin-polarised, light settings): from 14 s (12 atoms, 240 k-points) to 26 s (24 atoms, 120 k-points) on 16 vCPUs (AMD EPYC), summing to 1.8 min.", "r²SCAN relaxation (12 atoms, 280 k-points, 6 steps): 17 s on 16 vCPUs (AMD EPYC).", "r²SCAN single point with band energies (12 atoms, 320 k-points, bands at 282 k-points): 22 s on 16 vCPUs (AMD EPYC).", "Together these used 51 vCPU-minutes."]}}